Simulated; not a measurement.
{"formula": "BaZn2F6", "space_group": "C2/m", "property": "band gap under pressure", "method": {"name": "r²SCAN, from cells of slightly less and more volume with the shape and atoms relaxed, at 0 K", "program": "dft", "known_error": "In our tests of r²SCAN on nine mostly stiff crystals without moments, the gap's dE/d ln V was on average 1.0 eV from the measured one and its dE/dP 7 meV per GPa, though a soft crystal's error per GPa can be many times that."}, "notes": ["The remaining notes are on the crystal's structure and ground state.", "The gap of a halide in r²SCAN is typically 25 to 35% too narrow, by our tests."], "caution": "The crystal's structure or ground state is in some doubt; see the notes after the results.", "values": {"gap_slope_with_pressure_meV_per_GPa": 23.8, "gap_slope_with_log_volume_eV": -1.27, "least_direct_gap_slope_with_log_volume_eV": -1.83, "hydrostatic_bulk_modulus_GPa": 53.3}, "structure": {"cell": {"a": 10.124, "b": 4.143, "c": 7.699, "beta": 117.62}, "sites": [["Ba", "2a", 0, 0, 0], ["Zn", "4i", 0.1722, 0, 0.5839], ["F", "4i", 0.0152, 0, 0.6737], ["F", "4i", 0.2901, 0, 0.4247], ["F", "4i", 0.3289, 0, 0.8571]], "relaxed_in": "r²SCAN", "starting_structure": "a calculated one from the Alexandria database"}, "ground_state": {"method": "r²SCAN", "program": "dft", "energy_above_hull_meV_per_atom": 52, "band_gap_eV": 5.21, "magnetic_order": "none"}, "notes_on_the_results": {"notes": ["With 2% less and more volume (steps of 0.02 in ln V), and the shape and atoms relaxed, the pressure changes by +1.10 and −1.04 GPa, which is a bulk modulus of 53.3 GPa. Each 1% of volume changes a by 0.52%, b by 0.39% and c by 0.33%, and the angles too.", "The r²SCAN gap changes by +24 meV when squeezed and by −27 meV when stretched, so dE/d ln V is −1.27 eV and dE/dP is 23.8 meV per GPa.", "The least direct gap changes by +36 meV when squeezed and by −37 meV when stretched, so its dE/d ln V is −1.83 eV and its dE/dP is 34.3 meV per GPa.", "The remaining notes are on the crystal's structure and ground state.", "Another structure of this formula, one from Alexandria in space group P-31m, lies 28 meV per atom below the crystal."]}, "run_times": {"this_property": ["r²SCAN relaxation in a fixed cell, 9 runs (9 atoms, 288 k-points): from 7 s to 20 s (both of those: 4 steps) on 16 vCPUs, summing to 2.1 min.", "r²SCAN single point with band energies, 3 runs (9 atoms, 72 k-points, bands at 64 k-points): 17 to 18 s each on 4 vCPUs (Intel Xeon), summing to 53 s.", "Together these used 38 vCPU-minutes."]}}